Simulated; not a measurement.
{"material": "amorphous Al₀.₉Er₀.₁O₁.₅ on InAlAs₂", "family": "amorphous insulators on silicon, germanium and other cubic channels", "design": {"channel": "InAlAs2", "host": "Al", "guest": "Er", "share": 0.1, "nitrogen": 0}, "what": "one periodic stack of amorphous Al₀.₉Er₀.₁O₁.₅ and InAlAs₂(001), with two interfaces", "formula": "Al83Er7In24As40O111", "method": "A stack is periodic, with two abrupt interfaces on InAlAs₂(001), and has no native oxide, interlayer, hydrogen or fixed charge. Both of the channel's faces end in Al and In. The insulator has just enough extra anions to take the electrons of the faces' cut bonds. The channel is an unstrained, ordered cell of eight atoms, and not a random alloy. The insulator was melted and quenched between the faces by the learned potential PET-MAD, with every mass set to 25 u, under restraints that keep the channel whole, its back bonds free of anions, the anions apart and the film unpolarised. Then r²SCAN relaxed it for up to about eight steps at one k-point, with the channel's inner planes held, and lined up the two sides by the potentials at their atoms. The insulator's edges are medians over 6 cells of the glass alone, which PET-MAD quenched and r²SCAN relaxed. They are from PBE0 with 1/ε∞ of exact exchange, in one snapshot of PET-MAD's zero-point and 300 K vibrations. The channel's edges are HSE06's at r²SCAN's lattice, with the valence edge raised as spin–orbit coupling raises r²SCAN's. The code is our DFT code, but for the channel's lattice and spin–orbit shift and the glass's ε∞, which are VASP's.", "check_against_measurements": {"summary": "This method failed its check, against internal photoemission from one group on 12 channels and photoemission from seven groups on silicon. Between channels, a change in the insulator's conduction edge over the channel's valence edge was 0.68 eV off (root mean square), where 0.5 was allowed and predicting no change gives 0.70. A change of insulator was 0.69 eV off for electrons, against 0.64, and 0.87 for holes, against 0.92. Without silica, both were about twice as far off as predicting no change. Against internal photoemission, the conduction edges of insulators other than silica lay 0.5 eV too low on silicon, on average, and 0.5 eV too high on germanium. Barriers for holes were 0.7 eV too high on average, and Al₂O₃'s and HfO₂'s on silicon 0.9 to 2.3 eV too high. Nine of the alloy channels weren't compared, SiGe among them. The channel's gap, which the barrier for electrons subtracts, is unchecked, as are the density, the permittivity and the bonds.", "properties": {}}, "known_limit": "Where our DFT code holds a lanthanide's 4f shell in the core, it uses pslibrary's PAW files with an added f projector. That projector was set by agreement with VASP, so a repeat in VASP isn't wholly independent.", "caveats": ["The potential feels no long-range field, and it sets where the ions near the interface end up, and so the interface's dipole. Melting eight pairs again in r²SCAN moved their mean barriers by up to 0.7 eV, and the standard errors leave that out.", "A stack has a gap if r²SCAN gives it over 0.3 eV at its one k-point. The others are averaged in, and the mean is unsound if they are the majority.", "The learned potential treated Er as Y. DFT has Er with its 4f shell in the core, so the edges leave out any 4f levels.", "By our own rule, a cell is partly crystallised if its cations' strongest Bragg peak is over half a perfect crystal's. Glassy ones have 0.15 to 0.4 of it, and some lie between.", "The hybrid's gaps of these glasses can miss those of real films by about 2 eV either way. Silica's is 9.9 eV against a measured 8.9 (Afanas'ev and Stesmans, 2000)."], "against_photoemission": "This very pair wasn't compared. In the check's Al₂O₃ on InAlAs₂, the insulator's conduction edge over the channel's valence edge is 0.50 eV below one group's measured value, and the barrier for holes is 1.56 eV above what follows from that group's gap of the insulator. This design may miss by another amount.", "this_stack": {"electron_barrier_ev": 2.139, "hole_barrier_ev": 3.648, "r2scan_gap_at_one_k_point_ev": 1.779}, "mean_of_all_stacks": {"electron_barrier_ev": 2.057, "hole_barrier_ev": 3.732, "percent_with_a_gap": 100.0}, "partly_crystallised": false, "strongest_bragg_peak_of_the_cations": 0.137, "mean_atom_of_the_channel_faces": {"bonds_to_insulator_anions": 2.125, "bonds_to_insulator_cations": 0.375, "bonds_along_the_face": 0.0, "share_with_under_four_bonds": 0.0}, "largest_force_left_ev_angstrom": 0.092, "quench_ps": 13.8, "structure_from_learned_potential": {"lattice_angstrom": [[11.771, 0.0, 0.0], [0.0, 11.771, 0.0], [0.0, 0.0, 32.129]], "sites_fractional": [["Al", 0.0241, 0.0229, 0.4759], ["In", 0.2174, 0.2377, 0.4461], ["Al", 0.0294, 0.5017, 0.4592], ["In", 0.2162, 0.7136, 0.4532], ["Al", 0.5182, 0.0656, 0.4681], ["In", 0.7892, 0.2796, 0.4502], ["Al", 0.5213, 0.5143, 0.4667], ["In", 0.7229, 0.7353, 0.443], ["As", 0.1142, 0.3873, 0.4039], ["As", 0.3896, 0.1337, 0.4126], ["As", 0.1029, 0.8788, 0.4176], ["As", 0.3968, 0.6292, 0.4163], ["As", 0.6176, 0.3831, 0.415], ["As", 0.8978, 0.121, 0.4124], ["As", 0.6044, 0.8972, 0.4124], ["As", 0.8977, 0.6271, 0.4129], ["Al", 0.9975, 0.2488, 0.3648], ["In", 0.249, 0.9944, 0.369], ["Al", 0.0005, 0.7559, 0.3667], ["In", 0.2634, 0.5102, 0.3654], ["Al", 0.5052, 0.2566, 0.3668], ["In", 0.7541, 0.0052, 0.3668], ["Al", 0.502, 0.7593, 0.3675], ["In", 0.7551, 0.5039, 0.3668], ["As", 0.1142, 0.125, 0.3206], ["As", 0.3858, 0.375, 0.3206], ["As", 0.1142, 0.625, 0.3206], ["As", 0.3858, 0.875, 0.3206], ["As", 0.6142, 0.125, 0.3206], ["As", 0.8858, 0.375, 0.3206], ["As", 0.6142, 0.625, 0.3206], ["As", 0.8858, 0.875, 0.3206], ["Al", 0.0, 0.0, 0.2748], ["In", 0.25, 0.25, 0.2748], ["Al", 0.0, 0.5, 0.2748], ["In", 0.25, 0.75, 0.2748], ["Al", 0.5, 0.0, 0.2748], ["In", 0.75, 0.25, 0.2748], ["Al", 0.5, 0.5, 0.2748], ["In", 0.75, 0.75, 0.2748], ["As", 0.1142, 0.375, 0.229], ["As", 0.3858, 0.125, 0.229], ["As", 0.1142, 0.875, 0.229], ["As", 0.3858, 0.625, 0.229], ["As", 0.6142, 0.375, 0.229], ["As", 0.8858, 0.125, 0.229], ["As", 0.6142, 0.875, 0.229], ["As", 0.8858, 0.625, 0.229], ["Al", 0.0, 0.25, 0.1832], ["In", 0.25, 0.0, 0.1832], ["Al", 0.0, 0.75, 0.1832], ["In", 0.25, 0.5, 0.1832], ["Al", 0.5, 0.25, 0.1832], ["In", 0.75, 0.0, 0.1832], ["Al", 0.5, 0.75, 0.1832], ["In", 0.75, 0.5, 0.1832], ["As", 0.1142, 0.125, 0.1374], ["As", 0.3858, 0.375, 0.1374], ["As", 0.1142, 0.625, 0.1374], ["As", 0.3858, 0.875, 0.1374], ["As", 0.6142, 0.125, 0.1374], ["As", 0.8858, 0.375, 0.1374], ["As", 0.6142, 0.625, 0.1374], ["As", 0.8858, 0.875, 0.1374], ["Al", 0.002, 0.0022, 0.0926], ["In", 0.2579, 0.2448, 0.09], ["Al", 0.9922, 0.5042, 0.0931], ["In", 0.2507, 0.7497, 0.093], ["Al", 0.5029, 0.9975, 0.0915], ["In", 0.7514, 0.2498, 0.0913], ["Al", 0.4911, 0.5066, 0.0902], ["In", 0.7442, 0.7522, 0.0901], ["As", 0.1118, 0.3805, 0.0515], ["As", 0.3942, 0.1135, 0.0436], ["As", 0.1197, 0.8803, 0.049], ["As", 0.3717, 0.6307, 0.041], ["As", 0.6129, 0.3812, 0.0483], ["As", 0.8867, 0.1184, 0.0454], ["As", 0.6102, 0.8758, 0.0416], ["As", 0.874, 0.6224, 0.0448], ["Al", 0.9832, 0.2692, 0.0075], ["In", 0.2715, 0.9664, 0.9982], ["Al", 0.9883, 0.7666, 0.0075], ["In", 0.1837, 0.5486, 0.0041], ["Al", 0.5402, 0.2247, 0.0052], ["In", 0.754, 0.9946, 0.9963], ["Al", 0.483, 0.7649, 0.9935], ["In", 0.7541, 0.4772, 0.9957], ["O", 0.6701, 0.6883, 0.5791], ["O", 0.4993, 0.5168, 0.7185], ["Al", 0.427, 0.1689, 0.7801], ["O", 0.6975, 0.3947, 0.9338], ["Er", 0.1585, 0.149, 0.8196], ["O", 0.802, 0.7847, 0.8364], ["O", 0.3328, 0.5295, 0.6475], ["O", 0.8248, 0.1794, 0.9136], ["O", 0.9004, 0.9885, 0.5061], ["O", 0.0455, 0.7996, 0.8158], ["O", 0.4799, 0.0959, 0.5736], ["O", 0.6309, 0.5978, 0.4875], ["O", 0.1161, 0.2886, 0.6226], ["Al", 0.0194, 0.7388, 0.5932], ["Al", 0.6303, 0.9225, 0.6792], ["O", 0.7733, 0.5139, 0.8513], ["O", 0.9015, 0.8639, 0.982], ["O", 0.4706, 0.9569, 0.4972], ["O", 0.0956, 0.5214, 0.7787], ["O", 0.4318, 0.3029, 0.566], ["Er", 0.6543, 0.6938, 0.8381], ["Al", 0.9039, 0.8966, 0.9288], ["O", 0.1153, 0.2838, 0.7728], ["Al", 0.1907, 0.8822, 0.5395], ["Al", 0.0623, 0.0615, 0.6982], ["O", 0.2504, 0.2567, 0.511], ["O", 0.1175, 0.8536, 0.5848], ["O", 0.9754, 0.616, 0.7112], ["Al", 0.6612, 0.334, 0.6351], ["O", 0.0521, 0.2544, 0.9588], ["O", 0.925, 0.3837, 0.5743], ["Al", 0.9794, 0.475, 0.6932], ["Al", 0.2075, 0.6102, 0.5427], ["O", 0.011, 0.1752, 0.5551], ["O", 0.1012, 0.615, 0.5837], ["Al", 0.3076, 0.7422, 0.7456], ["Al", 0.559, 0.214, 0.5515], ["O", 0.0692, 0.676, 0.9762], ["Al", 0.2138, 0.2595, 0.7325], ["O", 0.9746, 0.3419, 0.8897], ["Al", 0.7002, 0.2438, 0.938], ["O", 0.1309, 0.4666, 0.9489], ["Al", 0.2332, 0.4908, 0.908], ["O", 0.7151, 0.4726, 0.6244], ["Al", 0.9925, 0.4024, 0.9405], ["Al", 0.4559, 0.9643, 0.5494], ["O", 0.3764, 0.5072, 0.9295], ["O", 0.3261, 0.3496, 0.7168], ["O", 0.4148, 0.7335, 0.7038], ["Al", 0.3333, 0.368, 0.5287], ["Al", 0.8156, 0.1438, 0.6648], ["O", 0.1319, 0.0173, 0.6513], ["O", 0.2988, 0.829, 0.6384], ["O", 0.1425, 0.1865, 0.6935], ["O", 0.8087, 0.5338, 0.5473], ["O", 0.9927, 0.6067, 0.8484], ["O", 0.9271, 0.3785, 0.7295], ["Al", 0.0178, 0.396, 0.7765], ["O", 0.3912, 0.8593, 0.9667], ["Al", 0.668, 0.4536, 0.8841], ["O", 0.7417, 0.9416, 0.5661], ["O", 0.1386, 0.9987, 0.5141], ["Al", 0.191, 0.1638, 0.639], ["O", 0.1397, 0.5619, 0.4888], ["Al", 0.9221, 0.4815, 0.8648], ["O", 0.7918, 0.2421, 0.7797], ["O", 0.1694, 0.6291, 0.8976], ["O", 0.5312, 0.6215, 0.6376], ["O", 0.2714, 0.3246, 0.9192], ["Al", 0.4714, 0.6222, 0.9177], ["O", 0.9578, 0.7747, 0.9032], ["O", 0.548, 0.1555, 0.8126], ["O", 0.5462, 0.67, 0.9609], ["O", 0.9167, 0.4011, 0.815], ["Er", 0.6228, 0.9833, 0.7925], ["O", 0.6997, 0.6281, 0.696], ["O", 0.3287, 0.2347, 0.8192], ["Al", 0.4131, 0.3597, 0.9266], ["O", 0.4329, 0.4496, 0.5022], ["O", 0.5517, 0.848, 0.8301], ["O", 0.1698, 0.9794, 0.7887], ["O", 0.6644, 0.245, 0.5886], ["O", 0.9608, 0.4591, 0.6414], ["Al", 0.9381, 0.7473, 0.8478], ["O", 0.4933, 0.9599, 0.6673], ["Al", 0.0357, 0.6496, 0.9222], ["Al", 0.3722, 0.1813, 0.5945], ["O", 0.4294, 0.4358, 0.795], ["Al", 0.9873, 0.2656, 0.5978], ["Al", 0.6852, 0.6448, 0.638], ["O", 0.9182, 0.7735, 0.5589], ["O", 0.2866, 0.1395, 0.7524], ["O", 0.9335, 0.5341, 0.9202], ["O", 0.2536, 0.4656, 0.8534], ["Al", 0.6373, 0.5446, 0.7371], ["Al", 0.4352, 0.6017, 0.6787], ["Er", 0.1594, 0.4725, 0.627], ["Al", 0.4031, 0.8737, 0.8297], ["O", 0.8504, 0.6501, 0.6321], ["O", 0.2039, 0.7499, 0.5161], ["O", 0.8953, 0.3725, 0.9835], ["Al", 0.0871, 0.8629, 0.7701], ["O", 0.5817, 0.1672, 0.5004], ["O", 0.1291, 0.1508, 0.8885], ["Al", 0.4354, 0.2659, 0.6878], ["O", 0.7864, 0.2755, 0.5153], ["Al", 0.7678, 0.3822, 0.8094], ["Er", 0.442, 0.5118, 0.594], ["O", 0.1515, 0.7418, 0.7445], ["O", 0.5735, 0.5664, 0.883], ["Al", 0.325, 0.8433, 0.9143], ["O", 0.4932, 0.1989, 0.7312], ["Al", 0.841, 0.1158, 0.8054], ["O", 0.9198, 0.4199, 0.4783], ["Al", 0.8558, 0.505, 0.6046], ["Al", 0.7146, 0.7492, 0.7305], ["Al", 0.9201, 0.7166, 0.6766], ["O", 0.1876, 0.8789, 0.9327], ["O", 0.1291, 0.4762, 0.6955], ["O", 0.6743, 0.3339, 0.8486], ["O", 0.8435, 0.8118, 0.7104], ["Al", 0.1524, 0.8754, 0.6366], ["O", 0.4191, 0.9943, 0.789], ["O", 0.3927, 0.7258, 0.8925], ["O", 0.9641, 0.1456, 0.8342], ["O", 0.2923, 0.8975, 0.7205], ["O", 0.521, 0.3409, 0.6519], ["O", 0.3466, 0.6614, 0.5698], ["Er", 0.175, 0.6345, 0.8287], ["O", 0.2156, 0.0894, 0.956], ["O", 0.7619, 0.9546, 0.9283], ["O", 0.8095, 0.0112, 0.7677], ["O", 0.7118, 0.4281, 0.7574], ["O", 0.0201, 0.9422, 0.7286], ["O", 0.6339, 0.8734, 0.7316], ["Al", 0.7195, 0.6437, 0.5305], ["Al", 0.8584, 0.4031, 0.5268], ["Al", 0.6574, 0.8355, 0.5913], ["O", 0.3416, 0.197, 0.6481], ["Al", 0.3617, 0.3735, 0.8363], ["O", 0.3326, 0.9366, 0.8713], ["O", 0.7444, 0.0549, 0.8411], ["Al", 0.7882, 0.3158, 0.7318], ["O", 0.2889, 0.5867, 0.7417], ["Er", 0.8233, 0.1238, 0.5529], ["Al", 0.8408, 0.8695, 0.532], ["O", 0.6699, 0.1683, 0.9847], ["O", 0.0356, 0.7803, 0.649], ["O", 0.5121, 0.855, 0.5814], ["O", 0.6743, 0.8108, 0.6449], ["O", 0.7472, 0.0163, 0.678], ["O", 0.7453, 0.2724, 0.6803], ["O", 0.7586, 0.771, 0.5044], ["Al", 0.2947, 0.9939, 0.7601], ["Al", 0.1357, 0.0097, 0.9179], ["O", 0.9861, 0.015, 0.913], ["O", 0.8775, 0.1761, 0.6176], ["O", 0.3272, 0.7715, 0.7989], ["O", 0.9226, 0.1075, 0.6997], ["O", 0.2611, 0.4654, 0.5611], ["Al", 0.1817, 0.221, 0.9352], ["Al", 0.9659, 0.1816, 0.8897], ["Al", 0.389, 0.8683, 0.6807], ["Al", 0.1462, 0.1501, 0.5318], ["Al", 0.7349, 0.0667, 0.894], ["Al", 0.5673, 0.2322, 0.8574], ["O", 0.6153, 0.1589, 0.9018], ["O", 0.2336, 0.1377, 0.5822], ["O", 0.4874, 0.2907, 0.9628], ["O", 0.664, 0.659, 0.7712], ["Al", 0.3736, 0.7944, 0.5906], ["O", 0.0805, 0.1616, 0.476], ["Al", 0.1306, 0.5925, 0.7326], ["O", 0.4675, 0.3363, 0.8756], ["Al", 0.3791, 0.4669, 0.7471], ["Al", 0.8608, 0.9674, 0.7198], ["O", 0.3216, 0.9112, 0.5611]]}, "structure_after_r2scan": {"lattice_angstrom": [[11.771, 0.0, 0.0], [0.0, 11.771, 0.0], [0.0, 0.0, 32.129]], "sites_fractional": [["Al", 0.0176, 0.0126, 0.476], ["In", 0.2131, 0.2275, 0.4462], ["Al", 0.0233, 0.4914, 0.459], ["In", 0.211, 0.7028, 0.4534], ["Al", 0.517, 0.0478, 0.4673], ["In", 0.7841, 0.2685, 0.45], ["Al", 0.5161, 0.5043, 0.4673], ["In", 0.7164, 0.7246, 0.4438], ["As", 0.1131, 0.3802, 0.4042], ["As", 0.3882, 0.1286, 0.4132], ["As", 0.1015, 0.8709, 0.4177], ["As", 0.3947, 0.6251, 0.4173], ["As", 0.6144, 0.3752, 0.4154], ["As", 0.8967, 0.1146, 0.412], ["As", 0.604, 0.8906, 0.4126], ["As", 0.8948, 0.6238, 0.4136], ["Al", 0.995, 0.2458, 0.3646], ["In", 0.2472, 0.9917, 0.3695], ["Al", 0.9975, 0.7524, 0.3664], ["In", 0.261, 0.5068, 0.3659], ["Al", 0.5015, 0.2525, 0.3667], ["In", 0.7517, 0.0009, 0.3666], ["Al", 0.4987, 0.7554, 0.3674], ["In", 0.752, 0.4993, 0.3674], ["As", 0.1142, 0.125, 0.3206], ["As", 0.3858, 0.375, 0.3206], ["As", 0.1142, 0.625, 0.3206], ["As", 0.3858, 0.875, 0.3206], ["As", 0.6142, 0.125, 0.3206], ["As", 0.8858, 0.375, 0.3206], ["As", 0.6142, 0.625, 0.3206], ["As", 0.8858, 0.875, 0.3206], ["Al", 0.0, 0.0, 0.2748], ["In", 0.25, 0.25, 0.2748], ["Al", 0.0, 0.5, 0.2748], ["In", 0.25, 0.75, 0.2748], ["Al", 0.5, 0.0, 0.2748], ["In", 0.75, 0.25, 0.2748], ["Al", 0.5, 0.5, 0.2748], ["In", 0.75, 0.75, 0.2748], ["As", 0.1142, 0.375, 0.229], ["As", 0.3858, 0.125, 0.229], ["As", 0.1142, 0.875, 0.229], ["As", 0.3858, 0.625, 0.229], ["As", 0.6142, 0.375, 0.229], ["As", 0.8858, 0.125, 0.229], ["As", 0.6142, 0.875, 0.229], ["As", 0.8858, 0.625, 0.229], ["Al", 0.0, 0.25, 0.1832], ["In", 0.25, 0.0, 0.1832], ["Al", 0.0, 0.75, 0.1832], ["In", 0.25, 0.5, 0.1832], ["Al", 0.5, 0.25, 0.1832], ["In", 0.75, 0.0, 0.1832], ["Al", 0.5, 0.75, 0.1832], ["In", 0.75, 0.5, 0.1832], ["As", 0.1142, 0.125, 0.1374], ["As", 0.3858, 0.375, 0.1374], ["As", 0.1142, 0.625, 0.1374], ["As", 0.3858, 0.875, 0.1374], ["As", 0.6142, 0.125, 0.1374], ["As", 0.8858, 0.375, 0.1374], ["As", 0.6142, 0.625, 0.1374], ["As", 0.8858, 0.875, 0.1374], ["Al", 0.0048, 0.9985, 0.0921], ["In", 0.2592, 0.2432, 0.0906], ["Al", 0.9944, 0.5016, 0.0927], ["In", 0.2532, 0.7463, 0.0925], ["Al", 0.5045, 0.995, 0.0911], ["In", 0.7538, 0.2472, 0.0913], ["Al", 0.4937, 0.5037, 0.0896], ["In", 0.7458, 0.7496, 0.0897], ["As", 0.1123, 0.3746, 0.0513], ["As", 0.3948, 0.1127, 0.0439], ["As", 0.1209, 0.875, 0.0478], ["As", 0.3712, 0.6233, 0.0403], ["As", 0.6159, 0.3773, 0.0475], ["As", 0.8859, 0.1119, 0.0451], ["As", 0.6084, 0.8692, 0.0407], ["As", 0.8741, 0.6171, 0.0441], ["Al", 0.9847, 0.2609, 0.0075], ["In", 0.2761, 0.9634, 0.9992], ["Al", 0.9908, 0.7582, 0.0062], ["In", 0.1845, 0.5389, 0.0025], ["Al", 0.5423, 0.221, 0.0047], ["In", 0.7558, 0.9851, 0.9958], ["Al", 0.4802, 0.7566, 0.9924], ["In", 0.7569, 0.4696, 0.9938], ["O", 0.6637, 0.6733, 0.5787], ["O", 0.4934, 0.4967, 0.7172], ["Al", 0.4204, 0.1459, 0.7806], ["O", 0.6978, 0.381, 0.9322], ["Er", 0.1546, 0.1293, 0.8179], ["O", 0.7954, 0.7634, 0.8356], ["O", 0.3274, 0.5081, 0.6449], ["O", 0.8234, 0.1637, 0.9117], ["O", 0.8937, 0.9775, 0.5064], ["O", 0.0394, 0.7776, 0.8143], ["O", 0.4729, 0.0798, 0.5729], ["O", 0.6281, 0.5863, 0.4873], ["O", 0.1099, 0.2724, 0.6226], ["Al", 0.0134, 0.7221, 0.5928], ["Al", 0.6234, 0.9046, 0.679], ["O", 0.7691, 0.4972, 0.8498], ["O", 0.9029, 0.8553, 0.9812], ["O", 0.4638, 0.9411, 0.4963], ["O", 0.0895, 0.5019, 0.7779], ["O", 0.4278, 0.2878, 0.5662], ["Er", 0.6476, 0.6763, 0.836], ["Al", 0.9014, 0.8822, 0.9274], ["O", 0.1106, 0.2645, 0.773], ["Al", 0.1826, 0.8687, 0.5394], ["Al", 0.0568, 0.0429, 0.6978], ["O", 0.2474, 0.242, 0.5112], ["O", 0.1117, 0.8368, 0.5848], ["O", 0.9703, 0.5967, 0.7106], ["Al", 0.6563, 0.3136, 0.6347], ["O", 0.054, 0.2434, 0.9591], ["O", 0.9175, 0.366, 0.5741], ["Al", 0.9764, 0.4563, 0.6921], ["Al", 0.1993, 0.5945, 0.5419], ["O", 0.0048, 0.1605, 0.5542], ["O", 0.0946, 0.5979, 0.5835], ["Al", 0.3034, 0.7206, 0.7452], ["Al", 0.5543, 0.1961, 0.5514], ["O", 0.0684, 0.6642, 0.975], ["Al", 0.2082, 0.2388, 0.7326], ["O", 0.9723, 0.3258, 0.8891], ["Al", 0.702, 0.2306, 0.9365], ["O", 0.1287, 0.457, 0.9475], ["Al", 0.23, 0.4778, 0.906], ["O", 0.7101, 0.4519, 0.6242], ["Al", 0.9924, 0.3884, 0.9396], ["Al", 0.4489, 0.9487, 0.5483], ["O", 0.373, 0.4963, 0.9276], ["O", 0.322, 0.3271, 0.7173], ["O", 0.4064, 0.7112, 0.702], ["Al", 0.3299, 0.3534, 0.5286], ["Al", 0.8106, 0.1234, 0.6638], ["O", 0.1263, 0.9994, 0.6509], ["O", 0.292, 0.8115, 0.6377], ["O", 0.1361, 0.1684, 0.6933], ["O", 0.8031, 0.5188, 0.5475], ["O", 0.9885, 0.5879, 0.8474], ["O", 0.9242, 0.3595, 0.7286], ["Al", 0.0124, 0.3763, 0.776], ["O", 0.3871, 0.8516, 0.9662], ["Al", 0.664, 0.4385, 0.8827], ["O", 0.7349, 0.9287, 0.5663], ["O", 0.1304, 0.9852, 0.5144], ["Al", 0.1847, 0.1466, 0.6385], ["O", 0.1354, 0.5477, 0.4889], ["Al", 0.9173, 0.464, 0.864], ["O", 0.7879, 0.2234, 0.7787], ["O", 0.1659, 0.6156, 0.895], ["O", 0.5252, 0.6002, 0.6358], ["O", 0.2676, 0.3123, 0.9179], ["Al", 0.4693, 0.6108, 0.9167], ["O", 0.9525, 0.7583, 0.9019], ["O", 0.542, 0.1351, 0.8132], ["O", 0.5418, 0.6593, 0.9604], ["O", 0.9117, 0.3819, 0.8147], ["Er", 0.6175, 0.9668, 0.7917], ["O", 0.6915, 0.6103, 0.695], ["O", 0.3226, 0.216, 0.8191], ["Al", 0.4092, 0.3482, 0.9255], ["O", 0.4306, 0.4407, 0.5046], ["O", 0.55, 0.8302, 0.828], ["O", 0.1633, 0.9583, 0.7891], ["O", 0.661, 0.2237, 0.5884], ["O", 0.9572, 0.4428, 0.6403], ["Al", 0.932, 0.7279, 0.8466], ["O", 0.4864, 0.9405, 0.6673], ["Al", 0.0338, 0.6352, 0.921], ["Al", 0.3664, 0.1658, 0.5943], ["O", 0.4275, 0.4158, 0.7942], ["Al", 0.9817, 0.2488, 0.5974], ["Al", 0.6783, 0.6277, 0.637], ["O", 0.9107, 0.7615, 0.5598], ["O", 0.2766, 0.1177, 0.7538], ["O", 0.9305, 0.5192, 0.9194], ["O", 0.2489, 0.4505, 0.8515], ["Al", 0.6314, 0.5248, 0.7358], ["Al", 0.4294, 0.5793, 0.6767], ["Er", 0.1537, 0.4548, 0.6255], ["Al", 0.401, 0.8537, 0.8293], ["O", 0.8421, 0.6313, 0.6321], ["O", 0.1944, 0.736, 0.5163], ["O", 0.8964, 0.3626, 0.9832], ["Al", 0.0818, 0.8426, 0.7691], ["O", 0.58, 0.1485, 0.5006], ["O", 0.1264, 0.1365, 0.8869], ["Al", 0.4307, 0.2416, 0.6881], ["O", 0.7823, 0.2609, 0.515], ["Al", 0.763, 0.3643, 0.8082], ["Er", 0.4322, 0.5008, 0.5909], ["O", 0.1473, 0.7216, 0.7438], ["O", 0.572, 0.5536, 0.8826], ["Al", 0.3234, 0.8335, 0.913], ["O", 0.4849, 0.1717, 0.7314], ["Al", 0.8365, 0.0963, 0.804], ["O", 0.9135, 0.409, 0.4778], ["Al", 0.8494, 0.4869, 0.6045], ["Al", 0.7069, 0.7305, 0.7298], ["Al", 0.9137, 0.697, 0.6762], ["O", 0.183, 0.8622, 0.9285], ["O", 0.1263, 0.4604, 0.6936], ["O", 0.6688, 0.3176, 0.8475], ["O", 0.8369, 0.7924, 0.71], ["Al", 0.1456, 0.8571, 0.6365], ["O", 0.4148, 0.9752, 0.7883], ["O", 0.3949, 0.7174, 0.8916], ["O", 0.9612, 0.1263, 0.8324], ["O", 0.2877, 0.8762, 0.7207], ["O", 0.5187, 0.3146, 0.6533], ["O", 0.3393, 0.6471, 0.5687], ["Er", 0.166, 0.6158, 0.8269], ["O", 0.2139, 0.0742, 0.9541], ["O", 0.7595, 0.9413, 0.9279], ["O", 0.8032, 0.9909, 0.767], ["O", 0.7079, 0.4092, 0.7561], ["O", 0.0147, 0.9229, 0.7281], ["O", 0.6272, 0.8554, 0.7316], ["Al", 0.7164, 0.6305, 0.5305], ["Al", 0.8534, 0.3889, 0.5264], ["Al", 0.6505, 0.8206, 0.5908], ["O", 0.3354, 0.177, 0.648], ["Al", 0.3562, 0.3557, 0.8352], ["O", 0.335, 0.926, 0.87], ["O", 0.7394, 0.0368, 0.84], ["Al", 0.7853, 0.2965, 0.7308], ["O", 0.2841, 0.5654, 0.7422], ["Er", 0.8178, 0.111, 0.5523], ["Al", 0.8351, 0.8581, 0.5323], ["O", 0.6703, 0.1613, 0.9842], ["O", 0.029, 0.7616, 0.6487], ["O", 0.505, 0.8394, 0.5805], ["O", 0.6658, 0.7933, 0.6444], ["O", 0.7412, 0.997, 0.6777], ["O", 0.7429, 0.2527, 0.6797], ["O", 0.7537, 0.7592, 0.5048], ["Al", 0.2887, 0.9718, 0.7605], ["Al", 0.1329, 0.9943, 0.9164], ["O", 0.9835, 0.0008, 0.9115], ["O", 0.8735, 0.1561, 0.6167], ["O", 0.3224, 0.7526, 0.7986], ["O", 0.9169, 0.0874, 0.6991], ["O", 0.2546, 0.4499, 0.5607], ["Al", 0.1799, 0.2064, 0.9336], ["Al", 0.9636, 0.1648, 0.8875], ["Al", 0.3825, 0.8481, 0.6802], ["Al", 0.141, 0.1364, 0.5316], ["Al", 0.7312, 0.0512, 0.8929], ["Al", 0.5621, 0.2157, 0.8569], ["O", 0.6136, 0.1451, 0.9016], ["O", 0.2275, 0.1228, 0.5818], ["O", 0.4811, 0.2839, 0.9633], ["O", 0.6563, 0.6392, 0.7703], ["Al", 0.3663, 0.78, 0.5896], ["O", 0.0776, 0.1498, 0.4759], ["Al", 0.126, 0.5728, 0.7318], ["O", 0.4626, 0.3204, 0.8748], ["Al", 0.375, 0.4461, 0.7466], ["Al", 0.8551, 0.9479, 0.719], ["O", 0.3145, 0.8966, 0.5603]]}, "definitions": "The barrier for holes is the channel's valence edge less the insulator's, and that for electrons is the insulator's conduction edge less the channel's. By our own rule, the glass's valence edge passes over one filled level for every 20 anions, which in oxides usually puts it 0.2 to 0.7 eV under the highest, and with nitrogen can put it further. Its conduction edge passes over up to as many empty levels that are spread over fewer than ten atoms.", "run_times": ["r²SCAN and HSE06 on the channel's crystal in our DFT code (8 atoms): 322 s on 16 vCPUs (Intel Xeon).", "melt, quench and vibrations of the glass with PET-MAD, 6 runs (120 atoms): 1,157 to 2,822 s each on 4 vCPUs (AMD EPYC, Intel Xeon).", "r²SCAN relaxation of the glass in our DFT code, 6 runs (120 atoms): 134 to 721 s each on 16 vCPUs (AMD EPYC, Intel Xeon).", "levels of the glass in our DFT code, once with HSE06 and twice with dielectric-dependent PBE0, 6 runs (120 atoms): 161 to 387 s each on 16 vCPUs (AMD EPYC, Intel Xeon).", "melt and quench of the insulator on the channel with PET-MAD, 10 runs (265 atoms): 806 to 1,830 s each on 16 vCPUs (AMD EPYC, Intel Xeon).", "r²SCAN relaxation of the stack in our DFT code, 10 runs (265 atoms): 168 to 644 s each on 16 vCPUs (AMD EPYC, Intel Xeon)."]}